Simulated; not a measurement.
{"formula": "LiZnPO4", "space_group": "Cc", "property": "relaxed structure and ground state", "method": {"name": "r²SCAN0", "program": "dft", "in_general": "The crystal is relaxed with density functional theory in a plane-wave PAW code, using r²SCAN0, a hybrid of r²SCAN with a quarter of exact exchange, with spin. DFT starts from a learned potential's guess (PET-MAD or PET-OMat) where that lies near the starting structure, and from the starting structure too where the guess goes far. A few collinear magnetic orders are tried wherever a moment survives, and the relaxation keeps the starting symmetry unless such an order lowers it. All this is at 0 K, for perfectly ordered crystals, without zero-point energy, spin–orbit coupling, a Hubbard U or long-range dispersion forces. Here r²SCAN relaxes each crystal first and searches its magnetic orders. r²SCAN0 then relaxes it again on a coarser k-mesh, and its energy is corrected to the usual mesh by the change that r²SCAN shows between the two. In HSE06, where we tested it, that leaves an error of about 2 meV per atom in an insulator, and up to 20 in a metal. Where both functionals give a crystal no moments and a gap of over 0.15 eV, and r²SCAN shows that the coarser mesh displaces its structure, that is corrected in the same way."}, "structure": {"cell": {"a": 17.166, "b": 9.692, "c": 17.017, "beta": 111.01}, "sites": [["Li", "4a", 0, 0.0326, 0], ["Li", "4a", 0.0274, 0.4377, 0.4981], ["Li", "4a", 0.0351, 0.3203, 0.7475], ["Li", "4a", 0.0669, 0.2115, 0.2493], ["Li", "4a", 0.2461, 0.2855, 0.9982], ["Li", "4a", 0.281, 0.1917, 0.4985], ["Li", "4a", 0.2856, 0.0709, 0.7483], ["Li", "4a", 0.3162, 0.4608, 0.2492], ["Zn", "4a", 0.1212, 0.213, 0.6232], ["Zn", "4a", 0.1539, 0.3181, 0.1237], ["Zn", "4a", 0.1611, 0.4365, 0.3729], ["Zn", "4a", 0.1873, 0.0338, 0.8725], ["Zn", "4a", 0.3717, 0.0363, 0.1228], ["Zn", "4a", 0.4032, 0.4293, 0.6238], ["Zn", "4a", 0.4088, 0.3109, 0.8728], ["Zn", "4a", 0.4402, 0.2145, 0.3732], ["P", "4a", 0.1894, 0.032, 0.0607], ["P", "4a", 0.2171, 0.4371, 0.562], ["P", "4a", 0.2198, 0.3119, 0.8099], ["P", "4a", 0.2505, 0.2162, 0.3115], ["P", "4a", 0.4371, 0.2831, 0.0603], ["P", "4a", 0.4688, 0.1876, 0.5624], ["P", "4a", 0.4717, 0.0624, 0.8097], ["P", "4a", 0.4986, 0.4677, 0.3115], ["O", "4a", 0.0112, 0.188, 0.824], ["O", "4a", 0.0151, 0.2504, 0.6372], ["O", "4a", 0.0444, 0.4058, 0.0773], ["O", "4a", 0.0505, 0.3519, 0.3251], ["O", "4a", 0.0762, 0.029, 0.3007], ["O", "4a", 0.1126, 0.0322, 0.5715], ["O", "4a", 0.1392, 0.3501, 0.5485], ["O", "4a", 0.1461, 0.4099, 0.7936], ["O", "4a", 0.1725, 0.2508, 0.2351], ["O", "4a", 0.1751, 0.1873, 0.047], ["O", "4a", 0.2011, 0.4744, 0.9831], ["O", "4a", 0.2072, 0.0301, 0.4862], ["O", "4a", 0.2042, 0.215, 0.7348], ["O", "4a", 0.23, 0.2212, 0.8868], ["O", "4a", 0.2347, 0.4657, 0.1373], ["O", "4a", 0.237, 0.2796, 0.3883], ["O", "4a", 0.2609, 0.0603, 0.3245], ["O", "4a", 0.2665, 0.0025, 0.1394], ["O", "4a", 0.293, 0.3441, 0.5771], ["O", "4a", 0.2991, 0.3967, 0.8257], ["O", "4a", 0.3282, 0.2749, 0.2999], ["O", "4a", 0.3607, 0.2195, 0.0721], ["O", "4a", 0.3906, 0.1005, 0.5476], ["O", "4a", 0.3972, 0.1588, 0.7938], ["O", "4a", 0.421, 0.4997, 0.7343], ["O", "4a", 0.4251, 0.439, 0.0481], ["O", "4a", 0.4513, 0.2237, 0.9831], ["O", "4a", 0.4553, 0.0347, 0.2346], ["O", "4a", 0.4555, 0.2799, 0.4857], ["O", "4a", 0.4842, 0.0273, 0.3876], ["O", "4a", 0.4827, 0.4702, 0.8872], ["O", "4a", 0.4848, 0.2825, 0.6386]], "relaxed_in": "r²SCAN0", "starting_structure": "a measured one from the Crystallography Open Database", "before_relaxation": {"space_group": "Cc", "cell": {"a": 17.266, "b": 9.738, "c": 17.092, "beta": 111.03}, "sites": [["Li", "4a", 0, 0.031, 0], ["Li", "4a", 0.0293, 0.44, 0.4989], ["Li", "4a", 0.0356, 0.319, 0.7464], ["Li", "4a", 0.0679, 0.215, 0.2484], ["Li", "4a", 0.2471, 0.285, 0.9992], ["Li", "4a", 0.2838, 0.191, 0.4938], ["Li", "4a", 0.2854, 0.071, 0.7476], ["Li", "4a", 0.3157, 0.46, 0.2483], ["Zn", "4a", 0.1221, 0.2136, 0.6281], ["Zn", "4a", 0.1544, 0.3172, 0.1271], ["Zn", "4a", 0.1615, 0.4375, 0.3762], ["Zn", "4a", 0.187, 0.0344, 0.8756], ["Zn", "4a", 0.3726, 0.036, 0.1266], ["Zn", "4a", 0.4036, 0.4303, 0.6276], ["Zn", "4a", 0.4088, 0.3107, 0.8759], ["Zn", "4a", 0.4402, 0.2149, 0.3765], ["P", "4a", 0.1895, 0.0307, 0.0626], ["P", "4a", 0.2177, 0.4367, 0.5641], ["P", "4a", 0.2205, 0.3113, 0.8123], ["P", "4a", 0.2504, 0.2164, 0.3139], ["P", "4a", 0.4376, 0.283, 0.0622], ["P", "4a", 0.4686, 0.188, 0.5646], ["P", "4a", 0.4713, 0.0624, 0.8121], ["P", "4a", 0.4988, 0.4687, 0.3136], ["O", "4a", 0.0114, 0.1869, 0.8271], ["O", "4a", 0.0153, 0.2495, 0.6387], ["O", "4a", 0.0448, 0.4043, 0.0798], ["O", "4a", 0.0503, 0.352, 0.3279], ["O", "4a", 0.0768, 0.0291, 0.3028], ["O", "4a", 0.1136, 0.0322, 0.5742], ["O", "4a", 0.1401, 0.3489, 0.5498], ["O", "4a", 0.1464, 0.4101, 0.7956], ["O", "4a", 0.1727, 0.2503, 0.2373], ["O", "4a", 0.1744, 0.1859, 0.0493], ["O", "4a", 0.2001, 0.472, 0.9823], ["O", "4a", 0.2051, 0.033, 0.4848], ["O", "4a", 0.2047, 0.2149, 0.737], ["O", "4a", 0.2314, 0.217, 0.8909], ["O", "4a", 0.2351, 0.465, 0.1395], ["O", "4a", 0.2383, 0.283, 0.3922], ["O", "4a", 0.2611, 0.0607, 0.3275], ["O", "4a", 0.2669, 0.0009, 0.141], ["O", "4a", 0.2934, 0.3449, 0.5796], ["O", "4a", 0.2993, 0.397, 0.8293], ["O", "4a", 0.328, 0.2743, 0.3016], ["O", "4a", 0.361, 0.2195, 0.0747], ["O", "4a", 0.391, 0.1002, 0.5491], ["O", "4a", 0.3967, 0.1595, 0.7953], ["O", "4a", 0.4207, 0.4997, 0.7369], ["O", "4a", 0.4252, 0.4388, 0.0495], ["O", "4a", 0.453, 0.226, 0.9884], ["O", "4a", 0.4561, 0.0346, 0.237], ["O", "4a", 0.4561, 0.277, 0.4912], ["O", "4a", 0.4825, 0.024, 0.3884], ["O", "4a", 0.4821, 0.473, 0.888], ["O", "4a", 0.4835, 0.2826, 0.6402]]}}, "values": {"volume_Å3_per_atom": 11.8, "density_g_per_cm3": 3.36, "formation_energy_eV_per_atom": -2.412, "band_gap_eV": 7.49, "least_direct_gap_eV": 7.52, "magnetic_order": "none"}, "measured": ["The calculation began from the structure of COD 1529902 (Comptes Rendus Hebdomadaires des Seances de l'Academie des Sciences, Serie C, Sciences Chimiques (1966-) 309 199 1989)."], "notes_on_the_results": {"notes": ["Relaxed LiZnPO₄: space group Cc, 112 atoms in the primitive cell, 11.80 Å³ per atom, 3.36 g/cm³", "Neighbours: Li1, Li2, Li5, Li6 and Li8 have 4 O at 1.92 to 2.02 Å [LiO₄ tetrahedron, angles 99 to 129°]. Li3, Li4 and Li7 have 4 O at 1.90 to 1.98 Å [LiO₄ tetrahedron, angles 103 to 115°]. Zn1, Zn2, Zn3, Zn4, Zn5, Zn6, Zn7 and Zn8 have 4 O at 1.92 to 1.97 Å [ZnO₄ tetrahedron, angles 99 to 128°]. P1, P2, P3, P4, P5, P6, P7 and P8 have 4 O at 1.53 to 1.54 Å. O1, O2, O3, O4, O5, O6, O7, O8, O9, O10, O11, O12, O13, O14, O15, O16, O17, O18, O19, O20, O21, O22, O23, O24, O25, O26, O27, O28, O29, O30, O31 and O32 have 1 P at 1.53 to 1.54 Å, 1 Zn at 1.92 to 1.97 Å and 1 Li at 1.90 to 2.02 Å. The shortest Li–Zn distance is 3.05 Å.", "Formation energy: −2.412 eV per atom, from bcc Li (space group Im-3m), hcp Zn (space group P6_3/mmc), black P (space group Cmce; measured enthalpies usually start from red P or else from white P, which lies higher) and O₂ molecules.", "Magnetism: no moments.", "r²SCAN had relaxed the crystal to 11.95 Å³ per atom.", "Band gap (r²SCAN0): 7.49 eV, indirect, from a point near k = (0, 0.42, 0) to Γ. At their nearest, the two edges' k-points lie 0.27 Å⁻¹ apart. The least direct gap is 7.52 eV, at Γ. On this structure r²SCAN's gap is 5.06 eV, and its least direct gap is 5.10 eV. Here k is in the reciprocal axes of the conventional cell."]}, "run_times": {"this_calculation": ["The learned potential PET-MAD, first guess at the structure, which DFT may not use (112 atoms): 46 s on 4 vCPUs (AMD EPYC).", "r²SCAN single point, 4 runs (112 atoms): from 48 s (3 k-points) to 94 s (15 k-points, spin-polarised) on 16 vCPUs (Intel Xeon), summing to 4.8 min.", "r²SCAN relaxation (112 atoms, 15 k-points, 4 steps): 2.3 min on 16 vCPUs (Intel Xeon).", "r²SCAN0 relaxation (112 atoms, 3 k-points, 5 steps): 3.0 min on 32 vCPUs (AMD EPYC).", "r²SCAN single point with band energies, 2 runs (112 atoms, 15 k-points): 90 s (bands at 13 k-points) and 2.5 min (bands at 33 k-points) on 16 vCPUs.", "r²SCAN0 single point with band energies (112 atoms, 3 k-points, bands at 1 k-point): 79 s on 32 vCPUs (AMD EPYC).", "Together these used 5.3 vCPU-hours."]}}